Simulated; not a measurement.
{"formula": "C19H9F6O3P", "space_group": "R-3c", "property": "point defect", "of": {"defect": "Cl on F's site"}, "method": {"name": "DD-RSH-CAM supercell at one k-point, with the atoms held where r²SCAN+rVV10 left them after a search in PBEsol, and corrected for its size", "program": "VASP 6.6.1, with our DFT code for the band gap and the permittivities, and pydefect 0.10.1 for the correction"}, "notes": ["Charges from +2 to −2 were calculated, in a supercell of 76 atoms whose images lie 9.2 Å apart. There, at one mean-value k-point, away from Γ, VASP relaxed 14 defect structures with PBEsol, and then, with r²SCAN+rVV10, the best at each charge that the defect held. A relaxation stops, often at its first step in the second functional, once it is predicted to gain under 4 meV more in the first or 8 meV in the second, and that gain is counted. One that runs out of steps may have up to 50 meV left. The size correction (after Kumagai and Oba) uses a static permittivity of 2.9 to 4.7 by axis.", "An electron that might trap itself beside it wasn't sought. Only the nearest neighbours are listed, so longer bonds may be left out.", "In our tests on nine oxides of Zn, Cd or main-group metals, DD-RSH-CAM's gap was always wider than the measured one, by 0.7 eV on average. So this gap may be too wide, and levels may lie nearer one edge or both than is given.", "The remaining notes are on the crystal's structure and ground state.", "In a crystal of molecules, the gap in r²SCAN+rVV10 was typically 35 to 45% narrower than by G₀W₀ in our tests."], "caution": "Some of these results are doubtful; see the notes after them.", "structure": {"cell": {"a": 12.756, "c": 16.429}, "sites": [["C", "6a", 0, 0, 0.25], ["C", "18e", 0.1088, 0, 0.25], ["C", "18e", 0.3227, 0, 0.25], ["C", "36f", 0.0067, 0.4513, 0.9122], ["C", "36f", 0.1075, 0.2181, 0.7481], ["H", "18e", 0.4077, 0, 0.25], ["H", "36f", 0.0783, 0.5289, 0.5914], ["P", "6b", 0, 0, 0], ["O", "18e", 0.7828, 0, 0.25], ["F", "36f", 0.0511, 0.1192, 0.057]], "relaxed_in": "r²SCAN+rVV10", "starting_structure": "a measured one from the Crystallography Open Database"}, "values": {"host_band_gap_eV": 3.94, "stable_charges": [0], "transition_levels": []}, "ground_state": {"method": "r²SCAN+rVV10", "program": "our DFT code", "energy_above_hull_meV_per_atom": 194, "magnetic_order": "none"}, "notes_on_the_results": {"notes": ["VASP then ran DD-RSH-CAM on one of the defect's structures and on the perfect cell, with the atoms held. Those are the states that were stable in r²SCAN or might become so, and the hybrid hasn't tested any other charge. The valence-band top is the perfect cell's highest level, moved by r²SCAN's step from its k-point to the true top, and the gap of 3.9 eV is DD-RSH-CAM's by our DFT code. DD-RSH-CAM's share of exact exchange falls from 100% at short range to 32% at long range, which is the inverse of the crystal's electronic permittivity, and is half way between at 0.4 Å.", "The defect is neutral at every Fermi level, with no level found in the gap. No positive state was found to be stable in the gap. No negative state was found to be stable in the gap.", "Counting from the valence-band top, the study from r²SCAN+rVV10's energies, in HSE06's gap of 2.6 eV, has no level in the gap.", "At a charge of 0, it has 1 P at 2.15 Å and 2 H at 2.41 to 2.57 Å, where F had 1 P at 1.62 Å and 2 H at 2.42 to 2.51 Å, and lies 0.4 Å off the site.", "At a charge of 0, DD-RSH-CAM leaves a force of 0.9 eV/Å, net of any in the perfect cell, on an atom, so that state might gain up to some tenths of an eV by relaxing.", "The remaining notes are on the crystal's structure and ground state.", "Its volume ends 5% smaller than in the measured structure from which it began. The calculation leaves out thermal and zero-point expansion."], "on_the_method": {"known_error": "This sort of defect wasn't checked systematically, but donors' levels deeper than 0.1 eV were 0.4 eV from measured ones on average, and anion vacancies' 0.2 eV."}}, "run_times": {"this_property": ["Our DFT code, r²SCAN DFPT permittivity and Born charges with their ground state (76 atoms, 3×3×3 k-mesh, further k-points of its own for the field's response): 63 s on 16 vCPUs (Intel Xeon).", "Our DFT code, RPA@r²SCAN dielectric matrix at one q-point with its ground state (76 atoms, 1 k-point, 3,219 empty bands, 100 eV screening cutoff): 4.7 min on 16 vCPUs (Intel Xeon).", "Our DFT code, DD-RSH-CAM single point (76 atoms, 3×3×3 k-mesh): 5.8 min on 32 vCPUs (Intel Xeon).", "Our DFT code, r²SCAN single point, 2 runs (76 atoms): 17 s (54 k-points) and 19 s (3×3×3 k-mesh) on 16 vCPUs (Intel Xeon).", "Our DFT code, r²SCAN single point with band energies, 3 runs (76 atoms): from 14 s (32 k-points, bands at 4 k-points) to 22 s (3×3×3 k-mesh, bands at 24 k-points) on 16 vCPUs (Intel Xeon), summing to 57 s.", "Our DFT code, HSE06 single point (76 atoms, 3×3×3 k-mesh): 2.5 min on 32 vCPUs (Intel Xeon).", "Our DFT code, r²SCAN DFPT Γ-point phonons, permittivity and Born charges with their ground state (76 atoms, 3×3×3 k-mesh, further k-points of its own for the field's response): 5.1 min on 16 vCPUs (Intel Xeon).", "pydefect, finite-size charge corrections, 11 runs: 2 to 3 s each on 4 vCPUs (Intel Xeon), summing to 26 s.", "Its runs, timed or not, include those on the perfect crystal, and the semilocal search for the defect's structures."]}}